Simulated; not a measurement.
{"formula": "Sr6Ga3O", "space_group": "Cmc2_1", "property": "band gap", "method": {"name": "HSE06, without phonons or spin–orbit coupling", "program": "dft", "known_error": "In our tests HSE06 left no gap in two magnets that are measured to have one of about 1 eV or more."}, "notes": ["The calculation keeps the crystal's symmetry, so it could miss a gap that needs orbitals or charges to order, or atoms to pair.", "The remaining notes are on the crystal's structure and ground state.", "r²SCAN can give a metal moments that are too large, or that the real one lacks, and can choose the wrong order."], "caution": "The crystal's structure or ground state is in some doubt; see the notes after the results.", "structure": {"cell": {"a": 11.355, "b": 16.598, "c": 7.414}, "sites": [["Sr", "4a", 0, 0.0802, 0], ["Sr", "4a", 0, 0.2636, 0.2878], ["Sr", "8b", 0.1562, 0.2732, 0.8052], ["Sr", "8b", 0.1875, 0.4829, 0.2737], ["Ga", "4a", 0, 0.4081, 0.5649], ["Ga", "8b", 0.1125, 0.1085, 0.5048], ["O", "4a", 0, 0.2254, 0.9841]], "relaxed_in": "r²SCAN", "starting_structure": "a calculated one from the Alexandria database"}, "values": {"band_gap_eV": 0.0, "sizes_of_the_largest_moments_within_atomic_spheres_μB": {"Ga": 0.34}}, "ground_state": {"method": "r²SCAN", "program": "dft", "energy_above_hull_meV_per_atom": 112, "band_gap_eV": 0.0, "magnetic_order": "antiferromagnetic"}, "notes_on_the_results": {"notes": ["The remaining notes are on the crystal's structure and ground state.", "In its magnetic order, a distortion shifts atoms by up to 0.01 Å, which is averaged out in the structure that is given."]}, "run_times": {"this_property": ["HSE06 single point with band energies (40 atoms, 4 k-points, bands at 11 k-points, spin-polarised): 10 min on 32 vCPUs (AMD EPYC)."]}}